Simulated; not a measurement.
{"formula": "Li2Be2S3", "space_group": "C2/c", "property": "band gap", "method": {"name": "HSE06, without phonons or spin–orbit coupling, but for the values that name the coupling", "program": "dft", "known_error": "In our tests on crystals other than halides to which it gave 4 to 6 eV, HSE06 missed 14 measured band gaps by 0.4 eV on average, nearly always too narrow, and 28 edges of absorption by as much, either way."}, "notes": ["Coordinates of k are in the reciprocal axes of the conventional cell."], "values": {"band_gap_eV": 4.71, "gap_type": "indirect", "valence_top_at": "Γ", "conduction_bottom_at": "zone-boundary point k = (0.5, 0.5, −0.5)", "least_direct_gap_eV": 4.9, "least_direct_gap_at": "Γ", "band_gap_with_spin_orbit_eV": 4.7}, "structure": {"cell": {"a": 13.329, "b": 11.431, "c": 6.094, "beta": 116.98}, "sites": [["Li", "4e", 0, 0.0707, 0.25], ["Li", "4e", 0, 0.779, 0.25], ["Li", "8f", 0.0984, 0.4166, 0.6527], ["Be", "8f", 0.1862, 0.2363, 0.266], ["Be", "8f", 0.2112, 0.079, 0.7926], ["S", "8f", 0.1164, 0.3853, 0.0589], ["S", "8f", 0.1375, 0.222, 0.5512], ["S", "8f", 0.1506, 0.076, 0.0657]], "relaxed_in": "r²SCAN", "starting_structure": "a calculated one from the Alexandria database"}, "ground_state": {"method": "r²SCAN", "program": "dft", "energy_above_hull_meV_per_atom": 52, "band_gap_eV": 4.26, "magnetic_order": "none"}, "notes_on_the_results": {"notes": ["The gap with spin–orbit coupling is HSE06's, less the 0.01 eV that the coupling takes from the gap in r²SCAN on this structure."]}, "run_times": {"this_property": ["HSE06 single point with band energies (28 atoms, 18 k-points, bands at 5 k-points): 16 s on 16 vCPUs (AMD EPYC).", "r²SCAN+SOC single point with band energies (28 atoms, 24 k-points, with a search for the band edges over many further k-points): 25 s on 16 vCPUs (Intel Xeon).", "Together these used 11 vCPU-minutes.", "Of these, the runs added for a study of the band edges with spin–orbit coupling (methods run: r²SCAN+SOC) used 6.7 vCPU-minutes.", "A calculation may also rest on runs that weren't added for it."]}}